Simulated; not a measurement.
{"formula": "Ba2NpMoO6", "space_group": "I4/m", "property": "effective masses", "method": {"name": "r²SCAN+U without spin–orbit coupling or phonons, as the bare bands' conductivity masses, averaged over each edge's carriers at 300 K", "program": "The DFT code and BoltzTraP2 26.3.1"}, "notes": ["A carrier's mass is the harmonic mean over directions.", "The distance to the next band is the least at one k-point, among the states within 0.1 eV of the edge.", "The masses are averaged over magnetic domains.", "The moments are held in their order, which a real crystal may have lost at 300 K. Another order, even of nearly the same energy, can halve or double a heavy mass.", "Values are capped at 50 mₑ. A heavier mass is only rough, and the interpolation's noise can make it far too light.", "These masses can depend strongly on the U, and with the same U two codes differed by a quarter in one of our tests. Real carriers in such a crystal may hop as small polarons, which are left out.", "In reality an actinide's 5f bands are much changed by spin–orbit coupling and by correlation, which are left out, so the figures for any edge that is made of them are only a rough guide.", "The remaining notes are on the crystal's structure and ground state.", "A partly filled 5f shell has several states in r²SCAN, and a calculation can end in one that is up to 0.1 eV per atom above the lowest, with another gap and another ranking of the magnetic orders.", "The ground state's moments on neptunium are the spins alone, without the orbital moments that spin–orbit coupling brings. The real moments on neptunium, and their order, may be quite different, or they may vanish.", "r²SCAN puts the filled 5f levels of neptunium too high and the empty ones too low, so the real gap may be much wider than r²SCAN's, as it was by 1.5 to 2 eV in our tests of three dioxides.", "r²SCAN+U can choose the wrong magnetic order, or give one to a crystal that really has none."], "caution": "Some of these results are doubtful; see the notes after them.", "structure": {"cell": {"a": 5.953, "c": 8.603}, "sites": [["Ba", "4d", 0, 0.5, 0.25], ["Np", "2a", 0, 0, 0], ["Mo", "2b", 0, 0, 0.5], ["O", "4e", 0, 0, 0.2539], ["O", "8h", 0.2215, 0.2783, 0]], "relaxed_in": "r²SCAN+U (U = 2.7 eV on Mo)", "starting_structure": "a calculated one, made by putting other elements into a structure from the Materials Project or the Crystallography Open Database and relaxing it with the learned potential PET-OMat"}, "values": {"electron_mass_mₑ": 5.4, "electron_masses_by_direction_mₑ": {"in the ab plane": 3.7, "along c": "over 50"}, "electron_density_of_states_mass_mₑ": 8.9, "effective_density_of_conduction_states_at_300_K_per_cm3": 6.6e+20, "distance_to_the_next_conduction_band_of_its_spin_eV": 0.12, "hole_mass_mₑ": 7.8, "hole_masses_by_direction_mₑ": {"in the ab plane": 7.4, "along c": 8.7}, "hole_density_of_states_mass_mₑ": 5.7, "effective_density_of_valence_states_at_300_K_per_cm3": 3.4e+20, "distance_to_the_next_valence_band_of_its_spin_eV": 0.06}, "ground_state": {"method": "r²SCAN+U", "program": "dft", "energy_above_hull_meV_per_atom": 0, "magnetic_order": "antiferromagnetic"}, "notes_on_the_results": {"notes": ["Electrons: 3.66 mₑ in the ab plane and 110 along c, with a harmonic mean of 5.40. Their density-of-states mass, with all bands and valleys, is 8.85 mₑ. At the edge's own wavevector, the next band of its spin lies 0.17 eV higher. Among the states within 0.1 eV of the edge, that vertical distance falls to about 0.12 eV.", "The magnetic cell is twice as large as the crystal's primitive cell. That folds the bands, so the next band can be the same one, brought from another wavevector.", "The remaining notes are on the crystal's structure and ground state.", "In its magnetic order, a distortion strains the crystal by up to 0.4%, which is averaged out in the structure that is given."], "on_the_method": {"known_error": "We have no test on magnets or on bands as narrow as its electrons' and holes', whose masses depend strongly on the functional and the U, and whose real carriers often hop as small polarons."}}, "run_times": {"this_property": ["r²SCAN+U single point with band energies, 5 runs (20 atoms, 144 k-points, spin-polarised): from 85 s (bands at 57 k-points) to 3.6 min (bands at 320 k-points) on 16 vCPUs (Intel Xeon), summing to 12 min.", "BoltzTraP2, band interpolation and Boltzmann transport (20 atoms, 12 bands, 432 irreducible k-points): 9 s on 4 vCPUs (AMD EPYC).", "Together these used 3.2 vCPU-hours."]}}